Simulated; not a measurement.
{"formula": "Na2Pd(OH)6", "space_group": "P-3", "property": "orbital make-up of the electronic states", "method": {"name": "r²SCAN+rVV10, with Löwdin's projections of the states", "program": "our DFT code", "known_error": "In our tests on 61 crystals, our DFT code and VASP agreed within 0.05 eV on a centre and 1 point on a share nine times in ten, but another choice of orbitals often changes a share by 10 to 60% of itself, and typically moves a centre by 0.1 eV, or by 0.3 for an early metal's d and 0.7 for a metal's p."}, "notes": ["Our DFT code projects the states on free atoms' orbitals, made orthogonal by Löwdin's method, and our own script averages over energy, so counts and shares are approximate.", "A shell's centre is the mean energy of the middle 80% of its filled states, over all its element's atoms, and its marks are the means around their 10% and 90% points. Its count includes its share of the bonds, so a formally empty shell has one too.", "What a shell has below the lowest energy that is counted, as in the 2s bands of N, O and F, is left out, so its count can be short.", "Energies are from the valence-band top, and states are counted down to −12 eV. A shell may have gaps between its marks, so its centre is a mean and needn't be a level. Weight in a distant band can pull a mark far out, and the centre too.", "The shares of the highest filled and the lowest empty state are means over any states that are degenerate with them. Those within 0.3 eV can differ, since a flatter band nearby can outweigh that state.", "The rest of the states lies in shells that aren't named, such as most elements' outer s, or in no orbital, as between the atoms. Most metals' empty p shells aren't projected on, so their neighbours' counts and shares take in part of that weight.", "The remaining notes are on the crystal's structure and ground state.", "In our tests on compounds of Rh, Ir, Pd, Pt or Au with oxygen or a halogen, the gap in r²SCAN+rVV10 was typically 30 to 50% narrower than HSE06's, which may itself be too wide."], "structure": {"cell": {"a": 5.73, "c": 4.56}, "sites": [["Na", "2d", "1/3", "2/3", 0.0586], ["Pd", "1a", 0, 0, 0], ["O", "6g", 0.0236, 0.3014, 0.7544], ["H", "6g", 0.1522, 0.3289, 0.5991]], "relaxed_in": "r²SCAN+rVV10", "starting_structure": "a calculated one, made by putting other elements into a structure from the Materials Project or the Crystallography Open Database and relaxing it with the learned potential PET-OMat"}, "values": {"filled_shells": {"Pd 4d": {"electrons_per_atom": 7.9, "centre_eV": -3.26, "lower_mark_eV": -6.4, "upper_mark_eV": -0.4}, "O 2p": {"electrons_per_atom": 5.0, "centre_eV": -2.97, "lower_mark_eV": -6.2, "upper_mark_eV": -0.6}, "H 1s": {"electrons_per_atom": 0.3, "centre_eV": -5.62, "lower_mark_eV": -6.7, "upper_mark_eV": -2.6}}, "shares_within_0.3_eV_of_the_valence_band_top_percent": {"O 2p": 69, "Pd 4d": 29, "the rest": 2}, "shares_within_0.3_eV_of_the_conduction_band_bottom_percent": {"O 2p": 47, "Pd 4d": 44, "H 1s": 1, "the rest": 8}, "shares_of_the_highest_filled_state_percent": {"O 2p": 70, "Pd 4d": 28, "the rest": 2}, "shares_of_the_lowest_empty_state_percent": {"O 2p": 45, "Pd 4d": 45, "H 1s": 2, "the rest": 9}}, "ground_state": {"method": "r²SCAN+rVV10", "program": "our DFT code", "energy_above_hull_meV_per_atom": 0, "magnetic_order": "none"}, "run_times": {"this_property": ["Our DFT code, r²SCAN+rVV10 single point with density of states (15 atoms, 150 k-points, 1,452-point k-mesh for the density of states): 11 s on 16 vCPUs (AMD EPYC)."]}}